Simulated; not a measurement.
{"capacitor": "A film of polar (Pca2₁) Hf₀.₅Zr₀.₅O₂ (111), 10 cation planes thick, at the polar bulk's lattice, between Pt(111) electrodes", "model": "It's a periodic stack at 0 K, which starts as one domain with abrupt, coherent interfaces, though the search may move their outermost anions. One slab of the electrode joins the film's top to the next image's bottom, which shorts the capacitor. The cell's area is 45.3 Å², each plane has 4 of the film's cations, and the electrodes are strained onto it. The alloy is one ordered arrangement, with the same composition in every layer, so its gap can differ from a random alloy's. Unless a change is named, the film starts stoichiometric, with each face ending in a whole plane of O, one for each outermost cation. Its polar axis is at about 55° to its normal. Polarisation is counted from the cubic fluorite's, with every O kept between its two planes of cations.", "method": "Plane-wave PAW DFT in VASP 6.6.1 at 520 eV, with 4 irreducible k-points, Gaussian smearing of 0.15 eV and no spin. For each face the learned potential PET-MAD proposed structures, from a basin-hopping search of the registry and the outermost atoms' places, at one orientation of the electrode. Where it found several low ones, they were ranked by three DFT steps each, in a film of 4 cation planes whose middle was held as in the bulk. The whole stack's atoms and its third cell vector were then relaxed in r²SCAN+rVV10, with PET-MAD proposing the steps. Every other method is a single point on that structure. A barrier is the distance from the Fermi level to the film's band edge, extrapolated to its outermost cations along the straight line of the electrostatic potential at its middle's atoms, whose slope is the field. In a polar (001) fluorite that line is fitted with a tail from each face, which falls to 31% a plane, so its field is the one that the middle would have without the faces' distortions. r²SCAN+rVV10's edges are those of a crystal that repeats the film's middle, on a Γ-centred mesh and without spin–orbit coupling. Each other method's edges are those, moved by its difference from r²SCAN+rVV10 in the bulk. r²SCAN+rVV10, PBEsol, LDA and RPBE, whose gaps are too small, are each self-consistent in the whole stack, as is TASK, whose gap is wider. The values with HSE06's edges keep r²SCAN+rVV10's potential and Fermi level in the stack. The polarisation is the Berry phase of the crystal that repeats the middle, and the displacement field adds the electrons' response to the film's field, by PBEsol's optical permittivity. A layer's offset is null where it lacks a fifth or more of the bulk's anions. A contact is a pair within 1.2 times the sum of its covalent radii, and isn't a bond where anions lie between two metals.", "known_errors": "These ideal interfaces miss our marks against measured ones, which are rough, oxidised and full of defects. Our 52 barriers with HSE06's edges are a mean of 0.6 eV (28%) off, counting three that we couldn't calculate as wholly wrong, and their changes between electrodes 0.47 eV (94%), with 71% of signs right. In GaN the Fermi level always came out too near the valence band, by up to 1.2 eV. In our own tests, HSE06 in the whole stack differed from its edges alone by a mean of 0.15 eV, and by up to 0.7 (25%). An electrode twice as thick moved two stacks' barriers by up to 0.07 eV (3%), and Quantum ESPRESSO matched VASP's PBEsol barriers to a mean of 0.01 eV (under 1%). The barriers' changes on switching also miss our mark. Eight are a mean of 0.7 eV (130%) from measured ones, which is worse than guessing no change. SrRuO₃'s screening length on BaTiO₃ is 2.1 and 3.4 times two measured ones. An electrode twice as thick moved two stacks' changes by 0.05 eV (14 and 10%). Faces of nearly the same energy can have very different barriers, and the search can miss a lower one. Between HfO₂, Hf₀.₅Zr₀.₅O₂ and ZrO₂ on one electrode, beyond the usual shift between those films, 30% of the barriers differed by over 0.25 eV (14% of their mean), and the worst by 2.5 eV, which can reverse the change on switching. So such a difference may come from the face that was found, and not from the film or electrode.", "numerical_checks": "The relaxation took 9 DFT points, and left a largest force of 0.021 eV/Å. A single point with spin ended with no moment over 0.05 µB. A finer k-mesh moves PBEsol's barriers by up to 0.014 eV (0.3% of its gap), and the voltage across the film from -0.025 to -0.018 V (by 29%).", "doubts": ["Some of these results are doubtful; see the notes after them."], "the_film's_bulk": {"lattice": "stress-free", "atoms_in_its_cell": 12, "that_cell's_r²SCAN+rVV10_edges_A": [5.245, 5.035, 5.057], "angles_deg": [90.0, 90.0, 90.0], "gaps_eV": {"r²SCAN+rVV10": 4.59, "PBEsol": 4.03, "LDA": 3.97, "RPBE": 4.14, "TASK": 5.33, "HSE06": 5.75}, "the_polar_phase's_r²SCAN+rVV10_polarisation_across_the_film_uC_per_cm2": 31.9, "its_PBEsol_optical_permittivity": 5.31}, "the_electrodes": {"crystal": "fcc Pt", "face": "Pt(111)", "r²SCAN+rVV10_bulk_a_b_c_A": [3.935, 3.935, 3.935], "principal_strains_to_fit_the_film_percent": [-0.5, -3.1], "atomic_planes": 5, "atoms_in_its_first_plane": {"Pt": 7}}, "on_switching": {"about": "The downward state is the upward one inverted. Each polarity has its own lowest interfaces, so these include any change in their bonding or registry, which a real electrode may not follow. The effective screening length is ε₀ times the barrier's change over the displacement field's, and is negative where that bonding outweighs the imperfect screening.", "either_electrode": {"electron_barrier_with_the_polarisation_pointing_away_less_towards_it_eV": {"r²SCAN+rVV10": 0.03, "PBEsol": 0.02, "LDA": 0.03, "RPBE": 0.02, "TASK": 0.05, "the_methods_agree_in_sign": "too close to tell", "PBEsol_on_a_finer_k-mesh": 0.02}, "r²SCAN+rVV10_effective_screening_length_A": 0.004}}, "polarised_upwards": {"outcome": "It stays polar, with 100% of the bulk's polarisation across its middle.", "between_the_outermost_cation_planes_A": 26.53, "barriers_at_the_bottom_and_top_eV": {"HSE06's edges on r²SCAN+rVV10's line-up": {"for_electrons": [2.85, 2.82], "for_holes": [2.89, 2.92]}, "r²SCAN+rVV10": {"for_electrons": [2.43, 2.4], "for_holes": [2.16, 2.19]}, "PBEsol": {"for_electrons": [2.12, 2.1], "for_holes": [1.9, 1.92]}, "LDA": {"for_electrons": [2.08, 2.05], "for_holes": [1.89, 1.92]}, "RPBE": {"for_electrons": [2.19, 2.16], "for_holes": [1.95, 1.97]}, "TASK": {"for_electrons": [2.9, 2.85], "for_holes": [2.42, 2.47]}, "PBEsol_on_a_finer_k-mesh": {"for_electrons": [2.13, 2.11], "for_holes": [1.89, 1.91]}}, "upward_field_in_the_film_MV_per_cm": {"r²SCAN+rVV10": -0.1, "PBEsol": -0.1, "LDA": -0.1, "RPBE": -0.1, "TASK": -0.2}, "r²SCAN+rVV10_in_the_middle": {"upward_polarisation_of_its_structure_at_no_field_uC_per_cm2": 31.9, "upward_displacement_field_uC_per_cm2": 31.8, "strain_across_the_film_percent": 0.0}, "r²SCAN+rVV10_cation_planes_from_the_bottom": {"height_A": [0.0, 2.94, 5.89, 8.84, 11.8, 14.75, 17.7, 20.64, 23.59, 26.53], "cations'_offset_above_their_layer's_anions_A": [0.13, 0.17, 0.17, 0.17, 0.17, 0.17, 0.17, 0.17, 0.17, 0.23], "that_offset_in_the_bulk_A": [0.17, 0.17, 0.17, 0.17, 0.17, 0.17, 0.17, 0.17, 0.17, 0.17], "states_at_the_Fermi_level_per_eV_and_cation": [0.028, 0.0018, 9.1e-05, 5e-06, 2.9e-07, 3.5e-07, 5.6e-06, 0.00012, 0.0023, 0.038], "nearest_phase_of_each_layer": ["polar upwards", "polar upwards", "polar upwards", "polar upwards", "polar upwards", "polar upwards", "polar upwards", "polar upwards", "polar upwards", "polar upwards, but distorted"], "cations'_mean_Bader_charge_e": [2.62, 2.67, 2.67, 2.67, 2.67, 2.67, 2.67, 2.67, 2.67, 2.58]}, "r²SCAN+rVV10_interfaces": {"bottom": {"outermost_cations_to_the_electrode's_first_plane_A": 3.01, "that_plane's_buckling_A": 0.18, "outermost_non-metals'_heights_beyond_those_cations_A": {"O": [0.46, 0.79, 0.89, 1.09]}, "contacts_from_the_film_to_the_electrode": [{"pair": "O–Pt", "per_nm2": 6.6, "shortest_and_mean_A": [2.02, 2.1]}, {"pair": "Hf–Pt", "per_nm2": 13.3, "shortest_and_mean_A": [3.05, 3.45]}, {"pair": "Zr–Pt", "per_nm2": 11.0, "shortest_and_mean_A": [3.08, 3.41]}], "Bader_charge_of_the_electrode's_nearer_half_e_per_nm2": 0.43, "outermost_non-metals'_mean_Bader_charges_e": {"O": -1.21}, "search": "Of 192 structures relaxed on PET-MAD, no other was distinct and low enough to try in DFT."}, "top": {"outermost_cations_to_the_electrode's_first_plane_A": 2.77, "that_plane's_buckling_A": 0.32, "outermost_non-metals'_heights_beyond_those_cations_A": {"O": [-0.26, 0.53, 0.77, 0.82]}, "contacts_from_the_film_to_the_electrode": [{"pair": "O–Pt", "per_nm2": 6.6, "shortest_and_mean_A": [2.07, 2.19]}, {"pair": "Hf–Pt", "per_nm2": 13.3, "shortest_and_mean_A": [2.86, 3.28]}, {"pair": "Zr–Pt", "per_nm2": 13.3, "shortest_and_mean_A": [2.88, 3.25]}], "Bader_charge_of_the_electrode's_nearer_half_e_per_nm2": -1.66, "outermost_non-metals'_mean_Bader_charges_e": {"O": -1.23}, "search": "PET-MAD relaxed 192 structures, and DFT tried 3. In J/m² over the chosen one they had 0.00, 0.00, 0.25 in r²SCAN+rVV10, roughly, and -0.01, 0.00, 0.18 on PET-MAD."}}, "r²SCAN+rVV10_structure": {"formula": "O80Hf20Zr20Pt35", "cell_A": [[-3.486, 6.227, 0.0], [-7.27, 0.0, 0.0], [1.737, -0.696, 41.919]], "only_these_atoms_are_printed": "those from 0.7 Å inside the outermost cations' planes to 3.7 Å outside", "atoms_x_y_z_A": "Pt -8.42 3.98 -3.10; Pt -10.44 5.80 -3.08; Pt -5.82 4.87 -3.02; Pt -6.36 2.21 -3.01; Pt -1.75 1.29 -2.97; Pt -4.35 0.42 -2.93; Pt -3.77 3.11 -2.93; O -8.41 3.95 -1.09; O -1.59 1.05 -0.89; O -3.85 3.60 -0.79; O -6.14 0.62 -0.46; O -6.01 4.74 -0.26; Hf -4.06 5.63 -0.18; Zr -7.89 5.65 -0.02; Zr -5.69 2.62 0.02; Hf -2.19 2.67 0.17; O -3.93 1.44 0.54; O -5.23 0.96 25.94; O -5.04 5.23 26.27; Hf -10.42 5.98 26.38; Zr -6.91 5.99 26.54; Zr -4.74 2.98 26.59; Hf -8.57 3.07 26.59; O -2.95 1.83 27.05; O -6.65 3.36 27.30; O -8.73 5.08 27.35; Pt -7.42 0.54 29.09; Pt -4.20 4.11 29.23; Pt -2.21 2.26 29.31; Pt -4.81 1.44 29.32; Pt -6.23 5.89 29.34; Pt -6.79 3.21 29.37; Pt -8.89 5.03 29.41"}}, "notes_on_the_results": {"doubts": ["In this stack, the bottom electrode's planes 1 and 2, counted from the film, slid over the next by up to 0.8 Å, out of its crystal's stacking.", "In this stack, the top electrode's planes 1 and 2, counted from the film, slid over the next by up to 0.8 Å, out of its crystal's stacking."]}, "run_times": ["r²SCAN+rVV10 relaxation of the film's bulk crystal in VASP (12 atoms): 830 s on 32 vCPUs (AMD EPYC).", "r²SCAN+rVV10, PBEsol, LDA, RPBE, TASK band edges of the film's bulk crystal in VASP (12 atoms): 117 s on 32 vCPUs (AMD EPYC).", "HSE06 band edges of the film's bulk crystal in VASP (12 atoms): 3,415 s on 32 vCPUs (AMD EPYC).", "r²SCAN+rVV10 Berry phases and PBEsol optical permittivity of the film's bulk crystal in VASP (12 atoms): 938 s on 32 vCPUs (AMD EPYC).", "r²SCAN+rVV10 relaxation of an electrode's bulk crystal in VASP (4 atoms): 309 s on 16 vCPUs (AMD EPYC).", "search for an interface's structure with the learned potential PET-MAD, 2 runs (71 atoms): 346 to 408 s each on 32 vCPUs (AMD EPYC, Intel Xeon).", "first relaxation of a capacitor with the learned potential PET-MAD, 4 runs (83 to 155 atoms): 16 to 31 s each on 8 vCPUs (AMD EPYC).", "r²SCAN+rVV10 relaxation of a capacitor in VASP, with steps from PET-MAD, 5 runs (83 to 155 atoms): 1,013 to 8,541 s each on 32 vCPUs (AMD EPYC, Intel Xeon).", "r²SCAN+rVV10 single point of a capacitor in VASP, with Bader charges by critic2 (155 atoms): 1,748 s on 32 vCPUs (Intel Xeon).", "PBEsol, LDA, RPBE single points of a capacitor in VASP (155 atoms): 3,592 s on 32 vCPUs (Intel Xeon).", "PBEsol single point of a capacitor in VASP (155 atoms): 2,248 s on 32 vCPUs (Intel Xeon).", "r²SCAN+rVV10 single point of a capacitor with spin in VASP (155 atoms): 7,429 s on 32 vCPUs (Intel Xeon).", "TASK single point of a capacitor in VASP (155 atoms): 2,556 s on 32 vCPUs (AMD EPYC).", "r²SCAN+rVV10 band edges and Berry phase of a crystal that repeats the film's middle in VASP (12 atoms): 88 s on 32 vCPUs (Intel Xeon)."]}